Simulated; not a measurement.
{"formula": "LaHfPt2Al", "space_group": "I-4m2", "property": "electric field gradients and quadrupole couplings", "method": {"name": "r²SCAN", "program": "dft", "known_error": "These runs use's own PAW data, which differ from the ground state's."}, "notes": ["The gradients are for atoms at rest. Vzz is the tensor's principal value of largest size. A coupling is the size of eQVzz/h, for the isotope's tabulated quadrupole moment Q (Stone, IAEA, INDC(NDS)-0833, 2021).", "Spin–orbit coupling is left out, which can move the gradients at and beside Hf and Pt. In our tests it moved some heavy elements' by next to nothing, and Bi's in Bi₂Se₃ by over half.", "We haven't compared a gradient at Pt with measurement, so the known error doesn't cover it."], "caution": "Some of these results are doubtful; see the notes after them.", "structure": {"cell": {"a": 4.252, "c": 11.783}, "sites": [["La", "2a", 0, 0, 0], ["Hf", "2c", 0, 0.5, 0.25], ["Pt", "4e", 0, 0, 0.3849], ["Al", "2d", 0, 0.5, 0.75]], "relaxed_in": "r²SCAN", "starting_structure": "a calculated one from the Alexandria database"}, "values": {"sites": {"La": {"Vzz_1e21_V_per_m2": 12.2, "asymmetry": 0.0, "isotope": "139La", "quadrupole_coupling_size_MHz": 60.6, "highest_NQR_line_MHz": 13.0}, "Hf": {"Vzz_1e21_V_per_m2": 16.3, "asymmetry": 0.0, "isotope": "177Hf", "quadrupole_coupling_size_MHz": 1330, "highest_NQR_line_MHz": 285}, "Pt": {"Vzz_1e21_V_per_m2": 31.7, "asymmetry": 0.37, "Vzz_axis": "at right angles to c"}, "Al": {"Vzz_1e21_V_per_m2": 0.91, "asymmetry": 0.0, "isotope": "27Al", "quadrupole_coupling_size_MHz": 3.23, "highest_NQR_line_MHz": 0.969}}}, "ground_state": {"method": "r²SCAN", "program": "dft", "energy_above_hull_meV_per_atom": 59, "magnetic_order": "none"}, "notes_on_the_results": {"notes": ["By Löwdin's projections in the DFT code, Pt's d orbitals hold 8.91 electrons, and dxy + dx²−y² − (dxz + dyz)/2 − dz² is +0.05, with z along the axis of Vzz. These counts move charge from anions to cations, so they compare only between sites with like neighbours, and to about 0.03 electron. A positive imbalance makes Vzz more positive, but uneven p orbitals, which aren't counted, often outweigh it.", "The gradient at Pt is what is left of large parts that cancel.", "At La, Hf and Al, a coarser mesh of k-points may change the gradient by up to a quarter, or by 0.04 × 10²¹ V/m² where it is small."]}, "run_times": {"this_property": ["r²SCAN single point with electric field gradients (5 atoms, 4,000 k-points): 63 s on 4 vCPUs (Intel Xeon).", "r²SCAN single point with electric field gradients on a coarser k-mesh as a check (5 atoms, 1,728 k-points): 33 s on 4 vCPUs (Intel Xeon).", "r²SCAN single point (5 atoms, 864 k-points): 43 s on 4 vCPUs (Intel Xeon).", "Together these used 9.3 vCPU-minutes."]}}